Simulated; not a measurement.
{"material": "PdCu₃ on SiGe(001)", "family": "metallic compounds on silicon and germanium", "design": {"semiconductor": "SiGe", "face": "(001)", "contact": "PdCu3"}, "name": "PdCu₃ on SiGe(001)", "semiconductor": "SiGe", "semiconductor_face": "(001)", "contact": "PdCu3", "contact_structure": "relaxed from COD 5910109", "contact_space_group": "Pm-3m", "spin": "none, so any magnetic order is left out", "terminating_element": null, "segregated_element": null, "method": "Periodic cells of alternating semiconductor and contact, each with two interfaces and its own orientation of the contact, which takes the strain. The learned potential PET-MAD chose each cell's endings and arrangement. Our DFT code then relaxed all but the semiconductor's middle in r²SCAN (PAW, 480 eV). A barrier joins r²SCAN's Fermi level to the bulk's HSE06 band edges through the electrostatic potential in that middle, with spin–orbit coupling in the valence edge. It and the interface energy are means of the cell's two interfaces. The interface energy is against the bulk semiconductor and the strained contact, whose strain energy is the learned potential's, at the chemical potentials given, which are in the middle of any range that is left free, and against the pure element for any added atoms. That with no reservoir has each cell at the potentials that favour it least, of those that the two crystals allow. A relaxation has settled once its forces are under 0.12 eV/Å and the next step promises under 0.03 eV, or once they are under 0.35 eV/Å and two steps have gained under 0.03 eV.", "check_against_measurements": {"summary": "This method failed its comparison with measurements on such contacts. Against published barriers of 12 compound contacts on Si and Ge, half of them sputtered nitrides and most with one reading, it was 0.30 eV off (root mean square). The difference between two contacts was 0.36 eV off, which is worse than the 0.26 eV of predicting none, and had the right sign in only 7 of 18 pairs that differ by 0.2 eV or more. Three of the nitrides, including the worst miss, had an amorphous layer at the interface, which the calculation lacks, but it fails without them too. SiGe and interface energies are unchecked. So these values are this method's, and aren't known to be a real contact's.", "properties": {}}, "notes": ["every interface is clean and at 0 K; the search lets the outer 3 to 4 Å of each crystal mix, which for a reactive metal can take up most or all of the contact, as that may be only 11 Å thick", "the search is short and can miss the lowest arrangement, and the barriers have no image lowering or band bending", "the k-mesh is shifted to leave out the zone's centre, so states at a band's very edge aren't sampled; a negative barrier means that the Fermi level lies in the band, and its size is rough", "VASP supplied the band edges' small steps from the k-mesh to the true extrema, and the spin–orbit shift", "SiGe is an ordered crystal, which stands for the alloy with equal parts"], "caution": "Some of these results are doubtful; see the notes after them.", "electron_barrier_eV": 0.75, "hole_barrier_eV": 0.29, "hse06_band_gap_eV": 1.03, "interface_energy_J_per_m2": 0.08, "interface_energy_with_no_reservoir_J_per_m2": 0.24, "values_are": "means over the cells", "cells_without_a_result": 0, "barrier_standard_error_eV": 0.07, "barrier_standard_error_is": "from the 0.14 eV by which such a contact's cells usually scatter", "chemical_potentials_against_the_elements_eV": {"Si": 0.01, "Ge": 0.01, "Pd": -0.22, "Cu": -0.06}, "cells": [{"contact_face": "(110)", "contact_strains_percent": [1.3, -4.5], "area_angstrom2": 92.2, "formula": "Cu76Ge54Pd33Si60", "electron_barrier_eV": 0.77, "hole_barrier_eV": 0.26, "interface_energy_J_per_m2": 0.24, "k_mesh": [4, 4, 1], "largest_force_eV_per_angstrom": 0.092, "relaxation_settled": true, "thickest_mixed_layer_angstrom": 3.9, "contact_atoms": 109, "contact_atoms_over_3.6_angstrom_from_the_semiconductors": 46, "structure_from_the_learned_potential": {"lattice_angstrom": [[3.921, 7.841, 0.0], [-7.841, 7.841, 0.0], [-0.874, 5.997, 40.107]], "species": ["Cu", "Cu", "Cu", "Cu", "Pd", "Cu", "Pd", "Pd", "Pd", "Pd", "Si", "Si", "Si", "Cu", "Cu", "Cu", "Cu", "Cu", "Cu", "Cu", "Si", "Si", "Si", "Cu", "Si", "Cu", "Pd", "Pd", "Cu", "Pd", "Pd", "Pd", "Ge", "Cu", "Pd", "Ge", "Ge", "Ge", "Ge", "Ge", "Si", "Si", "Si", "Si", "Si", "Si", "Ge", "Ge", "Ge", "Ge", "Ge", "Ge", "Si", "Si", "Si", "Si", "Si", "Si", "Ge", "Ge", "Ge", "Ge", "Ge", "Ge", "Si", "Si", "Si", "Si", "Si", "Si", "Ge", "Ge", "Ge", "Ge", "Ge", "Ge", "Si", "Si", "Si", "Si", "Si", "Si", "Ge", "Ge", "Ge", "Ge", "Ge", "Ge", "Si", "Si", "Si", "Si", "Si", "Si", "Ge", "Ge", "Ge", "Ge", "Ge", "Ge", "Si", "Si", "Si", "Si", "Si", "Si", "Ge", "Ge", "Ge", "Ge", "Ge", "Ge", "Si", "Si", "Si", "Si", "Si", "Si", "Ge", "Ge", "Ge", "Ge", "Ge", "Ge", "Si", "Si", "Si", "Si", "Si", "Si", "Ge", "Cu", "Ge", "Ge", "Ge", "Ge", "Cu", "Pd", "Pd", "Cu", "Si", "Pd", "Pd", "Cu", "Ge", "Cu", "Pd", "Cu", "Pd", "Pd", "Cu", "Si", "Si", "Si", "Cu", "Cu", "Cu", "Cu", "Cu", "Cu", "Cu", "Cu", "Si", "Pd", "Pd", "Cu", "Pd", "Cu", "Pd", "Cu", "Pd", "Cu", "Cu", "Cu", "Cu", "Cu", "Cu", "Cu", "Cu", "Cu", "Cu", "Cu", "Cu", "Cu", "Cu", "Cu", "Cu", "Cu", "Pd", "Pd", "Pd", "Pd", "Pd", "Cu", "Cu", "Cu", "Cu", "Cu", "Cu", "Cu", "Cu", "Cu", "Cu", "Cu", "Cu", "Cu", "Cu", "Cu", "Pd", "Pd", "Pd", "Pd", "Pd", "Cu", "Cu", "Cu", "Cu", "Cu", "Cu", "Cu", "Cu", "Cu", "Cu"], "cartesian_positions_angstrom": [[-0.409, 3.432, -15.17], [-6.002, 6.55, -15.223], [-5.249, 12.804, -15.168], [-2.762, 8.135, -15.16], [-4.004, 10.502, -15.145], [0.219, 9.596, -15.094], [-7.166, 8.942, -15.098], [1.366, 7.208, -15.035], [-0.885, 11.995, -15.06], [-1.626, 5.788, -15.009], [-3.884, 6.143, -14.082], [-6.116, 10.89, -13.991], [-1.953, 10.053, -13.942], [-4.919, 8.472, -13.953], [-2.51, 3.606, -13.931], [-4.199, 14.716, -13.797], [-3.032, 12.476, -13.842], [-0.745, 7.852, -13.573], [2.476, 9.182, -13.596], [0.389, 5.126, -13.485], [-6.989, 8.666, -12.677], [0.398, 9.807, -12.594], [1.46, 7.175, -12.601], [-5.096, 12.746, -12.602], [-1.905, 5.4, -12.534], [-4.114, 10.386, -12.476], [-5.752, 6.556, -12.477], [-3.05, 7.646, -12.364], [-4.179, 4.445, -12.198], [1.225, 2.984, -11.608], [-1.731, 10.094, -11.507], [-1.75, 3.149, -11.431], [-2.832, 12.41, -11.306], [-4.302, 14.744, -11.186], [-0.614, 6.712, -11.058], [1.348, 5.317, -10.664], [-0.125, 1.306, -10.322], [-3.972, 9.102, -10.353], [-4.256, 6.436, -10.326], [-0.023, 8.938, -10.071], [-2.054, 6.016, -9.236], [-5.938, 9.82, -9.144], [-2.586, 13.687, -9.036], [1.913, 9.846, -9.038], [-2.059, 9.767, -8.966], [2.783, 5.978, -8.855], [-1.968, 4.046, -7.756], [-5.942, 7.857, -7.656], [-5.787, 11.776, -7.669], [-1.99, 7.792, -7.595], [-1.999, 11.777, -7.638], [2.014, 7.881, -7.578], [0.016, 0.027, -6.192], [0.013, 3.948, -6.323], [0.003, 7.822, -6.247], [-3.914, 3.943, -6.293], [-3.966, 7.83, -6.252], [-3.906, 11.732, -6.206], [0.0, 1.96, -4.852], [0.0, 5.881, -4.852], [0.0, 9.802, -4.852], [-3.921, 5.881, -4.852], [-3.921, 9.802, -4.852], [-3.921, 13.722, -4.852], [-1.96, 13.722, -3.465], [-5.881, 9.802, -3.465], [1.96, 5.881, -3.465], [1.96, 9.802, -3.465], [-1.96, 5.881, -3.465], [-1.96, 9.802, -3.465], [-5.881, 7.841, -2.079], [1.96, 3.921, -2.079], [1.96, 7.841, -2.079], [-1.96, 3.921, -2.079], [-1.96, 7.841, -2.079], [-1.96, 11.762, -2.079], [-3.921, 3.921, -0.693], [-3.921, 7.841, -0.693], [-3.921, 11.762, -0.693], [0.0, 0.0, -0.693], [0.0, 3.921, -0.693], [0.0, 7.841, -0.693], [-3.921, 5.881, 0.693], [-3.921, 9.802, 0.693], [-3.921, 13.722, 0.693], [0.0, 1.96, 0.693], [0.0, 5.881, 0.693], [0.0, 9.802, 0.693], [1.96, 9.802, 2.079], [-1.96, 5.881, 2.079], [-1.96, 9.802, 2.079], [-5.881, 5.881, 2.079], [-5.881, 9.802, 2.079], [1.96, 5.881, 2.079], [-1.96, 3.921, 3.465], [-1.96, 7.841, 3.465], [-1.96, 11.762, 3.465], [-5.881, 7.841, 3.465], [1.96, 3.921, 3.465], [1.96, 7.841, 3.465], [0.0, 0.0, 4.852], [0.0, 3.921, 4.852], [0.0, 7.841, 4.852], [-3.921, 3.921, 4.852], [-3.921, 7.841, 4.852], [-3.921, 11.762, 4.852], [0.02, 1.965, 6.245], [0.041, 5.871, 6.262], [-0.037, 9.801, 6.212], [-3.941, 5.872, 6.262], [-3.905, 9.807, 6.217], [-3.946, 13.724, 6.267], [1.921, 9.774, 7.556], [-1.938, 5.811, 7.609], [-1.977, 9.778, 7.63], [-5.827, 9.851, 7.632], [-5.923, 5.933, 7.67], [1.973, 5.866, 7.746], [-1.925, 7.761, 8.96], [-2.057, 11.767, 8.993], [-1.954, 3.837, 8.987], [2.004, 7.899, 9.035], [-5.868, 7.936, 9.05], [1.941, 3.891, 9.174], [-0.047, 11.791, 10.283], [0.012, 0.749, 10.324], [-3.856, 7.805, 10.395], [0.027, 7.808, 10.4], [-0.115, 3.155, 10.411], [-3.914, 11.708, 10.612], [-0.666, 9.792, 11.514], [1.342, 4.33, 11.831], [-4.016, 5.86, 11.785], [-3.04, 13.64, 11.827], [-3.162, 9.569, 11.872], [-0.317, 6.081, 12.091], [-3.107, 3.573, 12.566], [-7.765, 7.964, 12.573], [1.269, 8.715, 12.816], [-0.553, 2.792, 12.8], [2.075, 6.374, 13.081], [-4.29, 11.467, 13.094], [-1.63, 12.357, 13.42], [-5.413, 7.19, 13.568], [-6.12, 9.803, 13.684], [-0.967, 9.682, 13.93], [-3.118, 5.719, 14.159], [1.155, 4.526, 14.321], [-3.585, 8.906, 14.316], [-0.434, 7.083, 14.321], [-3.762, 13.864, 14.378], [-2.117, 3.287, 14.588], [2.898, 8.602, 14.636], [-2.68, 10.986, 15.005], [-6.649, 8.196, 15.517], [0.077, 2.687, 15.556], [1.882, 6.64, 15.582], [-0.36, 11.476, 15.613], [0.789, 9.014, 15.622], [-5.467, 5.845, 15.697], [-1.092, 5.086, 15.71], [-4.655, 12.0, 15.746], [-2.36, 7.311, 15.756], [-1.595, 9.389, 16.639], [-4.423, 7.89, 16.846], [-5.698, 10.13, 16.955], [-3.75, 14.119, 16.983], [2.94, 8.599, 16.99], [1.014, 4.673, 16.993], [-3.303, 5.475, 16.993], [-2.136, 3.116, 16.992], [-0.212, 7.068, 17.001], [-2.548, 11.832, 17.118], [-3.532, 9.822, 18.312], [1.939, 6.659, 18.306], [-0.421, 11.305, 18.27], [-6.633, 8.222, 18.275], [-1.149, 5.063, 18.348], [-2.342, 7.454, 18.307], [-4.711, 12.149, 18.343], [0.691, 9.023, 18.267], [-5.468, 5.95, 18.302], [0.014, 2.733, 18.312], [-1.408, 9.398, 19.601], [-3.726, 14.119, 19.632], [-2.172, 3.11, 19.632], [-4.483, 7.851, 19.612], [0.986, 4.702, 19.647], [-2.53, 11.784, 19.676], [2.925, 8.623, 19.603], [-3.342, 5.452, 19.619], [-5.683, 10.183, 19.634], [-0.201, 7.054, 19.644], [-4.71, 12.15, 20.97], [0.77, 9.012, 20.954], [-5.468, 5.899, 20.965], [0.004, 2.74, 20.953], [-2.369, 7.417, 20.951], [-3.537, 9.811, 20.97], [1.96, 6.672, 20.962], [-0.392, 11.338, 20.97], [-6.657, 8.229, 20.944], [-1.188, 5.09, 20.965], [-2.556, 11.747, 22.315], [2.959, 8.63, 22.262], [-3.329, 5.484, 22.31], [-5.676, 10.196, 22.3], [-0.236, 7.035, 22.306], [-3.712, 14.109, 22.277], [-2.146, 3.136, 22.287], [-4.487, 7.847, 22.304], [0.968, 4.713, 22.287], [-1.404, 9.361, 22.28], [1.963, 6.694, 23.571], [-0.421, 11.358, 23.568], [-6.65, 8.238, 23.576], [-1.22, 5.105, 23.653], [-3.511, 9.796, 23.654], [-4.682, 12.15, 23.611], [0.794, 9.002, 23.556], [-5.47, 5.844, 23.592], [0.016, 2.752, 23.595], [-2.399, 7.412, 23.725]]}, "structure_relaxed_in_r2scan": {"lattice_angstrom": [[3.921, 7.841, 0.0], [-7.841, 7.841, 0.0], [-0.889, 5.981, 40.109]], "species": ["Cu", "Cu", "Cu", "Cu", "Pd", "Cu", "Pd", "Pd", "Pd", "Pd", "Si", "Si", "Si", "Cu", "Cu", "Cu", "Cu", "Cu", "Cu", "Cu", "Si", "Si", "Si", "Cu", "Si", "Cu", "Pd", "Pd", "Cu", "Pd", "Pd", "Pd", "Ge", "Cu", "Pd", "Ge", "Ge", "Ge", "Ge", "Ge", "Si", "Si", "Si", "Si", "Si", "Si", "Ge", "Ge", "Ge", "Ge", "Ge", "Ge", "Si", "Si", "Si", "Si", "Si", "Si", "Ge", "Ge", "Ge", "Ge", "Ge", "Ge", "Si", "Si", "Si", "Si", "Si", "Si", "Ge", "Ge", "Ge", "Ge", "Ge", "Ge", "Si", "Si", "Si", "Si", "Si", "Si", "Ge", "Ge", "Ge", "Ge", "Ge", "Ge", "Si", "Si", "Si", "Si", "Si", "Si", "Ge", "Ge", "Ge", "Ge", "Ge", "Ge", "Si", "Si", "Si", "Si", "Si", "Si", "Ge", "Ge", "Ge", "Ge", "Ge", "Ge", "Si", "Si", "Si", "Si", "Si", "Si", "Ge", "Ge", "Ge", "Ge", "Ge", "Ge", "Si", "Si", "Si", "Si", "Si", "Si", "Ge", "Cu", "Ge", "Ge", "Ge", "Ge", "Cu", "Pd", "Pd", "Cu", "Si", "Pd", "Pd", "Cu", "Ge", "Cu", "Pd", "Cu", "Pd", "Pd", "Cu", "Si", "Si", "Si", "Cu", "Cu", "Cu", "Cu", "Cu", "Cu", "Cu", "Cu", "Si", "Pd", "Pd", "Cu", "Pd", "Cu", "Pd", "Cu", "Pd", "Cu", "Cu", "Cu", "Cu", "Cu", "Cu", "Cu", "Cu", "Cu", "Cu", "Cu", "Cu", "Cu", "Cu", "Cu", "Cu", "Cu", "Pd", "Pd", "Pd", "Pd", "Pd", "Cu", "Cu", "Cu", "Cu", "Cu", "Cu", "Cu", "Cu", "Cu", "Cu", "Cu", "Cu", "Cu", "Cu", "Cu", "Pd", "Pd", "Pd", "Pd", "Pd", "Cu", "Cu", "Cu", "Cu", "Cu", "Cu", "Cu", "Cu", "Cu", "Cu"], "cartesian_positions_angstrom": [[-0.408, 3.459, -15.182], [-6.003, 6.564, -15.225], [-5.214, 12.829, -15.175], [-2.763, 8.157, -15.172], [-3.982, 10.53, -15.14], [0.253, 9.619, -15.126], [-7.174, 8.973, -15.096], [1.392, 7.221, -15.03], [-0.878, 12.009, -15.05], [-1.637, 5.817, -14.987], [-3.9, 6.154, -14.076], [-6.102, 10.899, -13.979], [-1.944, 10.057, -13.946], [-4.926, 8.505, -13.952], [-2.492, 3.619, -13.928], [-4.178, 14.738, -13.777], [-3.005, 12.486, -13.784], [-0.703, 7.861, -13.588], [2.484, 9.191, -13.561], [0.383, 5.139, -13.48], [-6.994, 8.711, -12.662], [0.388, 9.832, -12.618], [1.477, 7.182, -12.606], [-5.089, 12.759, -12.612], [-1.91, 5.39, -12.516], [-4.123, 10.4, -12.475], [-5.741, 6.606, -12.462], [-3.011, 7.674, -12.403], [-4.195, 4.454, -12.199], [1.228, 3.032, -11.59], [-1.737, 10.092, -11.5], [-1.781, 3.125, -11.445], [-2.765, 12.46, -11.224], [-4.308, 14.751, -11.189], [-0.612, 6.729, -11.06], [1.361, 5.349, -10.661], [-0.113, 1.306, -10.325], [-3.941, 9.1, -10.332], [-4.15, 6.481, -10.354], [-0.033, 8.95, -10.062], [-2.01, 6.013, -9.202], [-5.921, 9.818, -9.148], [-2.73, 13.63, -8.976], [1.91, 9.85, -9.041], [-2.037, 9.749, -8.928], [2.712, 5.957, -8.772], [-1.971, 4.04, -7.749], [-5.942, 7.836, -7.697], [-5.816, 11.739, -7.631], [-1.987, 7.773, -7.569], [-2.015, 11.759, -7.614], [1.995, 7.898, -7.559], [0.02, 0.025, -6.198], [-0.005, 3.936, -6.298], [-0.004, 7.825, -6.228], [-3.916, 3.948, -6.284], [-3.975, 7.822, -6.252], [-3.92, 11.725, -6.187], [0.0, 1.96, -4.852], [0.0, 5.881, -4.852], [0.0, 9.802, -4.852], [-3.921, 5.881, -4.852], [-3.921, 9.802, -4.852], [-3.921, 13.722, -4.852], [-1.96, 13.722, -3.465], [-5.881, 9.802, -3.465], [1.96, 5.881, -3.465], [1.96, 9.802, -3.465], [-1.96, 5.881, -3.465], [-1.96, 9.802, -3.465], [-5.881, 7.841, -2.079], [1.96, 3.921, -2.079], [1.96, 7.841, -2.079], [-1.96, 3.921, -2.079], [-1.96, 7.841, -2.079], [-1.96, 11.762, -2.079], [-3.921, 3.921, -0.693], [-3.921, 7.841, -0.693], [-3.921, 11.762, -0.693], [0.0, 0.0, -0.693], [0.0, 3.921, -0.693], [0.0, 7.841, -0.693], [-3.921, 5.881, 0.693], [-3.921, 9.802, 0.693], [-3.921, 13.722, 0.693], [0.0, 1.96, 0.693], [0.0, 5.881, 0.693], [0.0, 9.802, 0.693], [1.96, 9.802, 2.079], [-1.96, 5.881, 2.079], [-1.96, 9.802, 2.079], [-5.881, 5.881, 2.079], [-5.881, 9.802, 2.079], [1.96, 5.881, 2.079], [-1.96, 3.921, 3.465], [-1.96, 7.841, 3.465], [-1.96, 11.762, 3.465], [-5.881, 7.841, 3.465], [1.96, 3.921, 3.465], [1.96, 7.841, 3.465], [0.0, 0.0, 4.852], [0.0, 3.921, 4.852], [0.0, 7.841, 4.852], [-3.921, 3.921, 4.852], [-3.921, 7.841, 4.852], [-3.921, 11.762, 4.852], [0.02, 1.964, 6.245], [0.038, 5.87, 6.25], [-0.03, 9.801, 6.205], [-3.94, 5.866, 6.255], [-3.907, 9.811, 6.213], [-3.943, 13.718, 6.261], [1.922, 9.773, 7.548], [-1.939, 5.794, 7.586], [-1.971, 9.777, 7.611], [-5.827, 9.844, 7.62], [-5.914, 5.915, 7.656], [1.967, 5.857, 7.722], [-1.956, 7.752, 8.915], [-2.036, 11.753, 8.996], [-1.928, 3.829, 8.986], [1.995, 7.883, 9.007], [-5.884, 7.92, 9.022], [1.946, 3.884, 9.161], [-0.013, 11.781, 10.279], [-0.0, 0.709, 10.293], [-3.872, 7.804, 10.362], [-0.012, 7.791, 10.306], [-0.094, 3.116, 10.402], [-3.89, 11.722, 10.582], [-0.666, 9.753, 11.49], [1.276, 4.357, 11.85], [-4.047, 5.872, 11.772], [-2.992, 13.663, 11.783], [-3.16, 9.57, 11.848], [-0.354, 6.141, 12.076], [-3.205, 3.556, 12.595], [-7.789, 7.934, 12.566], [1.284, 8.757, 12.874], [-0.514, 2.764, 12.811], [2.045, 6.39, 13.066], [-4.291, 11.473, 13.065], [-1.635, 12.409, 13.422], [-5.41, 7.233, 13.604], [-6.062, 9.797, 13.751], [-0.952, 9.715, 13.932], [-3.091, 5.733, 14.159], [1.19, 4.534, 14.332], [-3.516, 8.903, 14.312], [-0.431, 7.118, 14.335], [-3.762, 13.872, 14.385], [-2.099, 3.305, 14.568], [2.944, 8.594, 14.632], [-2.676, 11.026, 14.986], [-6.644, 8.206, 15.555], [0.08, 2.708, 15.546], [1.882, 6.633, 15.566], [-0.347, 11.494, 15.614], [0.813, 9.018, 15.64], [-5.457, 5.863, 15.698], [-1.066, 5.096, 15.703], [-4.655, 11.98, 15.756], [-2.333, 7.324, 15.773], [-1.576, 9.416, 16.64], [-4.407, 7.901, 16.841], [-5.717, 10.128, 16.97], [-3.751, 14.115, 16.987], [2.944, 8.605, 17.001], [1.024, 4.682, 17.006], [-3.294, 5.49, 17.004], [-2.138, 3.136, 16.987], [-0.196, 7.075, 17.01], [-2.539, 11.836, 17.118], [-3.528, 9.831, 18.31], [1.945, 6.669, 18.311], [-0.412, 11.323, 18.282], [-6.628, 8.218, 18.286], [-1.144, 5.071, 18.357], [-2.332, 7.473, 18.31], [-4.705, 12.156, 18.35], [0.693, 9.036, 18.272], [-5.465, 5.953, 18.3], [0.003, 2.746, 18.316], [-1.398, 9.414, 19.597], [-3.723, 14.129, 19.642], [-2.172, 3.121, 19.634], [-4.484, 7.857, 19.608], [0.992, 4.709, 19.652], [-2.528, 11.796, 19.677], [2.92, 8.634, 19.607], [-3.336, 5.472, 19.624], [-5.684, 10.19, 19.627], [-0.2, 7.059, 19.647], [-4.712, 12.155, 20.976], [0.766, 9.02, 20.951], [-5.472, 5.907, 20.973], [0.006, 2.747, 20.956], [-2.364, 7.438, 20.954], [-3.531, 9.815, 20.96], [1.962, 6.682, 20.965], [-0.385, 11.355, 20.978], [-6.658, 8.235, 20.941], [-1.187, 5.092, 20.964], [-2.555, 11.758, 22.32], [2.96, 8.639, 22.264], [-3.327, 5.494, 22.311], [-5.673, 10.202, 22.296], [-0.239, 7.042, 22.306], [-3.72, 14.115, 22.291], [-2.144, 3.139, 22.294], [-4.491, 7.856, 22.305], [0.968, 4.722, 22.292], [-1.398, 9.381, 22.284], [1.95, 6.705, 23.58], [-0.432, 11.372, 23.582], [-6.652, 8.248, 23.568], [-1.22, 5.118, 23.649], [-3.509, 9.811, 23.649], [-4.683, 12.147, 23.606], [0.796, 9.007, 23.554], [-5.463, 5.843, 23.598], [0.022, 2.756, 23.603], [-2.398, 7.413, 23.706]]}}, {"contact_face": "(100)", "contact_strains_percent": [6.7, 6.7], "area_angstrom2": 76.9, "formula": "Cu62Ge43Pd27Si50", "electron_barrier_eV": 0.81, "hole_barrier_eV": 0.22, "interface_energy_J_per_m2": -0.01, "rough_electron_barriers_at_the_semiconductors_upper_and_lower_faces_from_the_field_in_its_middle_eV": [0.89, 0.73], "depth_of_the_deepest_atom_whose_bonding_differs_from_the_bulks_angstrom": 4.1, "k_mesh": [4, 4, 1], "largest_force_eV_per_angstrom": 0.086, "relaxation_settled": true, "thickest_mixed_layer_angstrom": 3.7, "contact_atoms": 89, "contact_atoms_over_3.6_angstrom_from_the_semiconductors": 32, "structure_from_the_learned_potential": {"lattice_angstrom": [[3.921, 7.841, 0.0], [-7.841, 3.921, 0.0], [0.734, -0.671, 39.503]], "species": ["Si", "Si", "Si", "Cu", "Cu", "Cu", "Cu", "Cu", "Cu", "Si", "Cu", "Cu", "Cu", "Pd", "Cu", "Pd", "Cu", "Ge", "Si", "Cu", "Pd", "Pd", "Pd", "Pd", "Ge", "Ge", "Ge", "Si", "Si", "Si", "Si", "Si", "Ge", "Ge", "Ge", "Ge", "Ge", "Si", "Si", "Si", "Si", "Si", "Ge", "Ge", "Ge", "Ge", "Ge", "Si", "Si", "Si", "Si", "Si", "Ge", "Ge", "Ge", "Ge", "Ge", "Si", "Si", "Si", "Si", "Si", "Ge", "Ge", "Ge", "Ge", "Ge", "Si", "Si", "Si", "Si", "Si", "Ge", "Ge", "Ge", "Ge", "Ge", "Si", "Si", "Si", "Si", "Si", "Ge", "Ge", "Ge", "Ge", "Ge", "Si", "Si", "Si", "Si", "Si", "Ge", "Ge", "Ge", "Ge", "Ge", "Si", "Si", "Si", "Si", "Si", "Ge", "Ge", "Ge", "Pd", "Cu", "Pd", "Cu", "Pd", "Cu", "Si", "Pd", "Pd", "Pd", "Cu", "Ge", "Si", "Si", "Cu", "Si", "Si", "Cu", "Cu", "Cu", "Cu", "Cu", "Cu", "Cu", "Cu", "Cu", "Cu", "Pd", "Cu", "Pd", "Cu", "Pd", "Cu", "Pd", "Cu", "Pd", "Cu", "Cu", "Cu", "Cu", "Cu", "Cu", "Cu", "Cu", "Cu", "Cu", "Cu", "Pd", "Cu", "Pd", "Cu", "Pd", "Cu", "Pd", "Cu", "Pd", "Cu", "Cu", "Cu", "Cu", "Cu", "Cu", "Cu", "Cu", "Cu", "Cu", "Cu", "Pd", "Cu", "Pd", "Cu", "Pd", "Cu", "Pd", "Cu", "Pd", "Cu"], "cartesian_positions_angstrom": [[-2.697, 10.967, -14.043], [-6.471, 6.036, -14.088], [-0.87, 5.316, -13.969], [-1.375, 2.611, -13.824], [-3.27, 8.475, -13.897], [-0.854, 7.952, -13.568], [-3.05, 6.094, -13.22], [-3.92, 2.434, -13.509], [1.882, 4.432, -13.52], [1.602, 8.35, -13.213], [-4.678, 10.287, -12.827], [-5.024, 4.508, -12.822], [0.608, 6.367, -12.422], [0.065, 0.939, -12.458], [-2.138, 9.715, -12.142], [-0.318, 3.97, -11.932], [-1.678, 7.315, -11.303], [-2.816, 3.809, -11.757], [-4.084, 7.963, -11.81], [-5.967, 6.599, -11.724], [-3.935, 1.738, -10.744], [-3.84, 5.819, -10.644], [2.076, 7.737, -10.756], [-6.083, 3.884, -10.413], [0.027, 5.755, -10.226], [-0.074, 2.122, -10.221], [-3.962, 9.865, -10.281], [-2.102, 5.921, -9.092], [-5.682, 5.944, -9.108], [-2.212, 1.904, -9.111], [-1.737, 9.732, -9.107], [1.962, 5.905, -8.855], [-1.992, 3.91, -7.713], [-1.965, 7.82, -7.63], [-5.84, 3.921, -7.687], [1.944, 7.905, -7.555], [-5.859, 7.799, -7.58], [-0.027, 7.842, -6.217], [-3.907, 3.925, -6.268], [-3.902, 7.848, -6.222], [0.042, 0.009, -6.268], [-0.038, 3.905, -6.274], [-3.921, 1.96, -4.852], [-3.921, 5.881, -4.852], [-3.921, 9.802, -4.852], [0.0, 1.96, -4.852], [0.0, 5.881, -4.852], [1.96, 5.881, -3.465], [-1.96, 1.96, -3.465], [-1.96, 5.881, -3.465], [-1.96, 9.802, -3.465], [-5.881, 5.881, -3.465], [1.96, 7.841, -2.079], [-1.96, 3.921, -2.079], [-1.96, 7.841, -2.079], [-5.881, 3.921, -2.079], [1.96, 3.921, -2.079], [-3.921, 7.841, -0.693], [0.0, 0.0, -0.693], [0.0, 3.921, -0.693], [0.0, 7.841, -0.693], [-3.921, 3.921, -0.693], [-3.921, 9.802, 0.693], [0.0, 1.96, 0.693], [0.0, 5.881, 0.693], [-3.921, 1.96, 0.693], [-3.921, 5.881, 0.693], [-1.96, 5.881, 2.079], [-1.96, 9.802, 2.079], [-5.881, 5.881, 2.079], [1.96, 5.881, 2.079], [-1.96, 1.96, 2.079], [-1.96, 7.841, 3.465], [-5.881, 3.921, 3.465], [1.96, 3.921, 3.465], [1.96, 7.841, 3.465], [-1.96, 3.921, 3.465], [0.0, 3.921, 4.852], [0.0, 7.841, 4.852], [-3.921, 3.921, 4.852], [-3.921, 7.841, 4.852], [0.0, 0.0, 4.852], [-0.017, 5.875, 6.196], [-3.872, 1.975, 6.274], [-4.024, 5.875, 6.237], [-3.858, 9.803, 6.224], [0.006, 1.955, 6.299], [-2.031, 5.793, 7.507], [1.982, 5.886, 7.518], [-1.905, 9.832, 7.667], [-1.931, 1.976, 7.74], [-5.919, 5.901, 7.782], [-1.96, 7.737, 8.836], [1.979, 7.757, 8.995], [1.902, 4.074, 9.06], [-5.84, 3.89, 9.202], [-1.92, 3.992, 9.09], [-0.015, 7.111, 10.179], [-3.855, 8.089, 10.261], [-0.02, 4.674, 10.483], [-3.995, 11.585, 10.529], [-3.798, 3.875, 10.599], [-0.966, 8.925, 11.548], [-4.162, 6.121, 11.522], [-6.449, 6.06, 12.408], [-3.317, 9.657, 11.932], [-0.851, 1.447, 12.083], [-3.162, 2.51, 12.454], [0.28, 6.952, 12.584], [-0.188, 4.147, 12.809], [-2.688, 4.912, 12.959], [2.654, 7.02, 12.666], [-7.118, 4.019, 13.94], [-1.258, 8.848, 13.996], [-3.935, 6.998, 13.917], [1.73, 8.526, 14.215], [-4.643, 3.669, 14.17], [-1.432, 6.402, 14.176], [-3.694, 9.395, 14.39], [1.547, 5.664, 14.309], [-1.766, 3.113, 14.484], [1.204, 3.146, 14.676], [2.999, 6.951, 15.849], [-2.972, 5.014, 15.611], [-0.345, 4.741, 15.606], [-2.166, 10.393, 15.966], [-3.497, 2.114, 15.793], [-0.438, 1.658, 15.767], [0.126, 7.326, 15.77], [-5.044, 8.197, 15.958], [-2.507, 7.732, 15.986], [-5.583, 5.282, 15.8], [-7.212, 4.151, 17.57], [-3.665, 9.281, 17.714], [-1.783, 3.367, 17.284], [1.761, 8.489, 17.435], [-4.05, 6.431, 17.537], [-4.463, 3.771, 17.543], [1.342, 5.759, 17.414], [1.003, 3.018, 17.285], [-0.933, 8.873, 17.646], [-1.357, 6.097, 17.519], [-2.094, 10.482, 19.263], [2.882, 6.947, 19.141], [-0.585, 1.885, 19.057], [-3.222, 2.266, 19.185], [-2.863, 4.892, 19.186], [-5.704, 5.373, 19.154], [-5.349, 8.009, 19.06], [-0.17, 4.475, 19.035], [0.264, 7.272, 19.176], [-2.5, 7.614, 19.225], [-7.314, 4.237, 20.799], [-3.746, 9.228, 20.722], [-1.613, 3.397, 20.833], [1.813, 8.508, 20.823], [-4.164, 6.498, 20.82], [-4.492, 3.809, 20.84], [1.388, 5.626, 20.743], [0.988, 2.981, 20.853], [-0.884, 8.858, 20.834], [-1.277, 6.084, 20.801], [-2.216, 10.448, 22.364], [2.922, 6.846, 22.383], [-0.572, 1.865, 22.604], [-3.207, 2.285, 22.413], [-2.868, 4.951, 22.373], [-5.781, 5.304, 22.523], [-5.295, 8.094, 22.5], [-0.11, 4.607, 22.581], [0.338, 7.184, 22.439], [-2.528, 7.659, 22.374], [-7.39, 3.948, 24.265], [-3.704, 9.17, 24.005], [-1.906, 3.574, 24.299], [1.754, 8.49, 24.039], [-4.032, 6.379, 24.091], [-4.482, 3.742, 24.044], [1.641, 5.869, 24.463], [1.02, 3.079, 24.111], [-0.868, 8.88, 23.934], [-1.342, 6.2, 24.037]]}, "structure_relaxed_in_r2scan": {"lattice_angstrom": [[3.921, 7.841, 0.0], [-7.841, 3.921, 0.0], [0.735, -0.654, 39.5]], "species": ["Si", "Si", "Si", "Cu", "Cu", "Cu", "Cu", "Cu", "Cu", "Si", "Cu", "Cu", "Cu", "Pd", "Cu", "Pd", "Cu", "Ge", "Si", "Cu", "Pd", "Pd", "Pd", "Pd", "Ge", "Ge", "Ge", "Si", "Si", "Si", "Si", "Si", "Ge", "Ge", "Ge", "Ge", "Ge", "Si", "Si", "Si", "Si", "Si", "Ge", "Ge", "Ge", "Ge", "Ge", "Si", "Si", "Si", "Si", "Si", "Ge", "Ge", "Ge", "Ge", "Ge", "Si", "Si", "Si", "Si", "Si", "Ge", "Ge", "Ge", "Ge", "Ge", "Si", "Si", "Si", "Si", "Si", "Ge", "Ge", "Ge", "Ge", "Ge", "Si", "Si", "Si", "Si", "Si", "Ge", "Ge", "Ge", "Ge", "Ge", "Si", "Si", "Si", "Si", "Si", "Ge", "Ge", "Ge", "Ge", "Ge", "Si", "Si", "Si", "Si", "Si", "Ge", "Ge", "Ge", "Pd", "Cu", "Pd", "Cu", "Pd", "Cu", "Si", "Pd", "Pd", "Pd", "Cu", "Ge", "Si", "Si", "Cu", "Si", "Si", "Cu", "Cu", "Cu", "Cu", "Cu", "Cu", "Cu", "Cu", "Cu", "Cu", "Pd", "Cu", "Pd", "Cu", "Pd", "Cu", "Pd", "Cu", "Pd", "Cu", "Cu", "Cu", "Cu", "Cu", "Cu", "Cu", "Cu", "Cu", "Cu", "Cu", "Pd", "Cu", "Pd", "Cu", "Pd", "Cu", "Pd", "Cu", "Pd", "Cu", "Cu", "Cu", "Cu", "Cu", "Cu", "Cu", "Cu", "Cu", "Cu", "Cu", "Pd", "Cu", "Pd", "Cu", "Pd", "Cu", "Pd", "Cu", "Pd", "Cu"], "cartesian_positions_angstrom": [[-2.688, 10.971, -14.038], [-6.435, 6.023, -14.057], [-0.891, 5.277, -13.962], [-1.363, 2.591, -13.812], [-3.262, 8.461, -13.889], [-0.859, 7.941, -13.57], [-3.09, 6.069, -13.249], [-3.921, 2.41, -13.498], [1.879, 4.413, -13.508], [1.595, 8.349, -13.184], [-4.699, 10.289, -12.893], [-5.025, 4.463, -12.795], [0.598, 6.36, -12.439], [0.07, 0.914, -12.463], [-2.141, 9.711, -12.139], [-0.28, 3.97, -11.911], [-1.722, 7.285, -11.327], [-2.754, 3.836, -11.81], [-4.105, 7.924, -11.814], [-5.97, 6.548, -11.686], [-3.908, 1.765, -10.77], [-3.849, 5.774, -10.616], [2.081, 7.678, -10.751], [-6.18, 3.872, -10.376], [0.021, 5.782, -10.234], [-0.116, 2.092, -10.229], [-3.938, 9.79, -10.266], [-2.103, 5.918, -9.064], [-5.682, 5.945, -9.091], [-2.236, 1.92, -9.089], [-1.649, 9.748, -9.09], [1.942, 5.906, -8.846], [-1.995, 3.91, -7.697], [-1.97, 7.836, -7.638], [-5.836, 3.92, -7.662], [1.934, 7.912, -7.55], [-5.86, 7.798, -7.579], [-0.036, 7.84, -6.21], [-3.902, 3.934, -6.244], [-3.9, 7.852, -6.217], [0.034, 0.006, -6.257], [-0.035, 3.907, -6.264], [-3.921, 1.96, -4.852], [-3.921, 5.881, -4.852], [-3.921, 9.802, -4.852], [0.0, 1.96, -4.852], [0.0, 5.881, -4.852], [1.96, 5.881, -3.465], [-1.96, 1.96, -3.465], [-1.96, 5.881, -3.465], [-1.96, 9.802, -3.465], [-5.881, 5.881, -3.465], [1.96, 7.841, -2.079], [-1.96, 3.921, -2.079], [-1.96, 7.841, -2.079], [-5.881, 3.921, -2.079], [1.96, 3.921, -2.079], [-3.921, 7.841, -0.693], [0.0, 0.0, -0.693], [0.0, 3.921, -0.693], [0.0, 7.841, -0.693], [-3.921, 3.921, -0.693], [-3.921, 9.802, 0.693], [0.0, 1.96, 0.693], [0.0, 5.881, 0.693], [-3.921, 1.96, 0.693], [-3.921, 5.881, 0.693], [-1.96, 5.881, 2.079], [-1.96, 9.802, 2.079], [-5.881, 5.881, 2.079], [1.96, 5.881, 2.079], [-1.96, 1.96, 2.079], [-1.96, 7.841, 3.465], [-5.881, 3.921, 3.465], [1.96, 3.921, 3.465], [1.96, 7.841, 3.465], [-1.96, 3.921, 3.465], [0.0, 3.921, 4.852], [0.0, 7.841, 4.852], [-3.921, 3.921, 4.852], [-3.921, 7.841, 4.852], [0.0, 0.0, 4.852], [-0.012, 5.874, 6.191], [-3.881, 1.98, 6.269], [-4.016, 5.874, 6.234], [-3.865, 9.802, 6.22], [0.009, 1.955, 6.291], [-2.019, 5.79, 7.494], [1.979, 5.89, 7.508], [-1.917, 9.835, 7.66], [-1.934, 1.978, 7.714], [-5.91, 5.896, 7.771], [-1.956, 7.737, 8.821], [1.977, 7.766, 8.974], [1.898, 4.074, 9.042], [-5.849, 3.893, 9.214], [-1.915, 3.985, 9.075], [-0.004, 7.087, 10.149], [-3.854, 8.061, 10.22], [-0.02, 4.673, 10.457], [-4.02, 11.584, 10.526], [-3.786, 3.868, 10.592], [-0.954, 8.912, 11.519], [-4.17, 6.137, 11.532], [-6.426, 6.026, 12.431], [-3.316, 9.637, 11.893], [-0.835, 1.456, 12.131], [-3.18, 2.518, 12.467], [0.29, 6.986, 12.581], [-0.188, 4.134, 12.809], [-2.662, 4.933, 12.943], [2.678, 7.023, 12.683], [-7.074, 3.976, 13.955], [-1.25, 8.866, 13.997], [-3.982, 6.945, 13.982], [1.725, 8.524, 14.221], [-4.614, 3.685, 14.229], [-1.42, 6.428, 14.167], [-3.689, 9.363, 14.35], [1.511, 5.685, 14.306], [-1.785, 3.117, 14.448], [1.242, 3.194, 14.661], [3.006, 6.954, 15.826], [-2.947, 5.013, 15.638], [-0.357, 4.729, 15.61], [-2.172, 10.37, 15.973], [-3.485, 2.108, 15.802], [-0.423, 1.672, 15.732], [0.124, 7.336, 15.77], [-5.043, 8.238, 15.964], [-2.507, 7.732, 15.981], [-5.602, 5.305, 15.817], [-7.224, 4.153, 17.555], [-3.655, 9.282, 17.712], [-1.776, 3.351, 17.288], [1.774, 8.481, 17.436], [-4.06, 6.45, 17.533], [-4.47, 3.774, 17.531], [1.339, 5.776, 17.413], [1.005, 3.027, 17.311], [-0.926, 8.864, 17.635], [-1.358, 6.104, 17.515], [-2.092, 10.482, 19.249], [2.884, 6.936, 19.143], [-0.575, 1.886, 19.059], [-3.222, 2.256, 19.172], [-2.864, 4.893, 19.163], [-5.704, 5.363, 19.146], [-5.349, 8.024, 19.07], [-0.179, 4.484, 19.03], [0.265, 7.28, 19.174], [-2.499, 7.624, 19.222], [-7.318, 4.235, 20.793], [-3.745, 9.232, 20.721], [-1.624, 3.397, 20.822], [1.816, 8.51, 20.819], [-4.166, 6.494, 20.816], [-4.483, 3.808, 20.828], [1.374, 5.636, 20.751], [0.988, 2.985, 20.836], [-0.878, 8.865, 20.834], [-1.283, 6.086, 20.787], [-2.217, 10.458, 22.357], [2.925, 6.843, 22.396], [-0.573, 1.864, 22.591], [-3.205, 2.283, 22.414], [-2.864, 4.954, 22.376], [-5.782, 5.307, 22.505], [-5.293, 8.106, 22.49], [-0.116, 4.594, 22.577], [0.333, 7.198, 22.442], [-2.526, 7.659, 22.355], [-7.368, 3.971, 24.266], [-3.695, 9.179, 23.994], [-1.91, 3.558, 24.304], [1.761, 8.488, 24.031], [-4.041, 6.406, 24.078], [-4.478, 3.761, 24.02], [1.603, 5.848, 24.446], [1.025, 3.057, 24.111], [-0.881, 8.895, 23.938], [-1.35, 6.204, 24.02]]}}, {"contact_face": "(100)", "contact_strains_percent": [6.7, 6.7], "area_angstrom2": 61.5, "formula": "Cu52Ge32Pd23Si36", "electron_barrier_eV": 0.65, "hole_barrier_eV": 0.39, "interface_energy_J_per_m2": 0.1, "depth_of_the_deepest_atom_whose_bonding_differs_from_the_bulks_angstrom": 4.1, "k_mesh": [4, 4, 1], "largest_force_eV_per_angstrom": 0.052, "relaxation_settled": true, "thickest_mixed_layer_angstrom": 0.5, "contact_atoms": 75, "contact_atoms_over_3.6_angstrom_from_the_semiconductors": 48, "structure_from_the_learned_potential": {"lattice_angstrom": [[7.841, 0.0, 0.0], [0.0, 7.841, 0.0], [-1.969, 1.865, 38.771]], "species": ["Cu", "Cu", "Cu", "Cu", "Cu", "Cu", "Cu", "Cu", "Cu", "Cu", "Cu", "Cu", "Pd", "Pd", "Pd", "Pd", "Si", "Si", "Si", "Si", "Pd", "Pd", "Ge", "Ge", "Ge", "Ge", "Si", "Si", "Si", "Si", "Ge", "Ge", "Ge", "Ge", "Si", "Si", "Si", "Si", "Ge", "Ge", "Ge", "Ge", "Si", "Si", "Si", "Si", "Ge", "Ge", "Ge", "Ge", "Si", "Si", "Si", "Si", "Ge", "Ge", "Ge", "Ge", "Si", "Si", "Si", "Si", "Ge", "Ge", "Ge", "Ge", "Si", "Si", "Si", "Si", "Ge", "Ge", "Ge", "Ge", "Si", "Si", "Si", "Si", "Ge", "Ge", "Ge", "Ge", "Pd", "Si", "Si", "Si", "Si", "Pd", "Pd", "Pd", "Cu", "Pd", "Cu", "Cu", "Cu", "Cu", "Cu", "Cu", "Cu", "Cu", "Cu", "Cu", "Cu", "Pd", "Cu", "Pd", "Cu", "Pd", "Cu", "Pd", "Cu", "Cu", "Cu", "Cu", "Cu", "Cu", "Cu", "Cu", "Cu", "Pd", "Cu", "Pd", "Cu", "Pd", "Cu", "Pd", "Cu", "Cu", "Cu", "Cu", "Cu", "Cu", "Cu", "Cu", "Cu", "Pd", "Cu", "Pd", "Cu", "Pd", "Cu", "Pd", "Cu"], "cartesian_positions_angstrom": [[3.925, 0.089, -15.212], [5.887, 2.061, -15.186], [1.961, 2.06, -15.187], [7.846, 3.958, -15.172], [7.847, 0.129, -15.163], [3.925, 4.001, -15.177], [1.998, 5.964, -15.165], [5.851, 5.964, -15.166], [7.846, 5.949, -13.686], [3.927, 5.948, -13.538], [3.925, 2.035, -13.55], [7.849, 2.034, -13.52], [5.831, 0.145, -13.454], [2.02, 0.144, -13.451], [5.85, 3.958, -13.398], [1.999, 3.958, -13.398], [7.845, 0.05, -12.086], [7.845, 3.982, -12.069], [3.926, 3.912, -11.958], [3.928, 7.847, -11.965], [6.278, 6.083, -11.528], [1.566, 6.08, -11.527], [7.844, 1.969, -10.544], [3.925, 1.949, -10.496], [3.921, 5.842, -10.476], [7.844, 5.042, -9.858], [1.958, 1.981, -9.111], [5.889, 1.98, -9.11], [2.031, 5.922, -8.989], [5.814, 5.92, -8.993], [2.0, 3.904, -7.64], [5.845, 3.904, -7.64], [5.886, 0.057, -7.649], [1.958, 0.059, -7.647], [3.922, 3.905, -6.222], [3.922, 0.011, -6.251], [0.001, 3.92, -6.268], [0.0, 0.009, -6.248], [3.921, 5.881, -4.852], [3.921, 1.96, -4.852], [0.0, 5.881, -4.852], [0.0, 1.96, -4.852], [5.881, 1.96, -3.465], [5.881, 5.881, -3.465], [1.96, 1.96, -3.465], [1.96, 5.881, -3.465], [5.881, 3.921, -2.079], [5.881, 0.0, -2.079], [1.96, 3.921, -2.079], [1.96, 0.0, -2.079], [0.0, 0.0, -0.693], [0.0, 3.921, -0.693], [3.921, 0.0, -0.693], [3.921, 3.921, -0.693], [0.0, 1.96, 0.693], [0.0, 5.881, 0.693], [3.921, 1.96, 0.693], [3.921, 5.881, 0.693], [1.96, 5.881, 2.079], [1.96, 1.96, 2.079], [5.881, 5.881, 2.079], [5.881, 1.96, 2.079], [1.96, 0.0, 3.465], [1.96, 3.921, 3.465], [5.881, 0.0, 3.465], [5.881, 3.921, 3.465], [3.921, 3.921, 4.852], [3.921, 0.0, 4.852], [7.841, 3.921, 4.852], [7.841, 0.0, 4.852], [3.921, 5.88, 6.267], [3.851, 1.959, 6.224], [7.844, 5.88, 6.267], [7.907, 1.959, 6.228], [5.875, 1.956, 7.475], [1.961, 5.876, 7.674], [5.881, 5.874, 7.683], [1.961, 1.957, 7.732], [5.89, 3.758, 8.964], [5.889, 0.15, 8.965], [1.963, 7.81, 9.096], [1.963, 3.941, 9.099], [5.835, 5.874, 10.247], [7.793, 3.892, 10.514], [7.796, 0.022, 10.514], [3.966, 3.906, 10.517], [3.962, 0.007, 10.516], [3.926, 1.957, 11.931], [7.827, 1.958, 11.942], [0.128, 5.879, 11.927], [1.952, 3.866, 11.979], [3.757, 5.879, 11.956], [1.952, 0.048, 11.99], [5.875, 0.027, 12.114], [5.875, 3.884, 12.126], [5.874, 5.879, 13.621], [1.958, 1.958, 13.671], [0.028, 3.921, 13.674], [3.879, 0.003, 13.676], [0.022, -0.006, 13.675], [3.873, 3.911, 13.675], [5.872, 1.95, 13.696], [1.939, 5.874, 13.726], [3.931, 5.876, 15.329], [5.872, -0.014, 15.308], [3.908, 1.957, 15.345], [5.872, 3.923, 15.298], [7.808, 5.876, 15.339], [1.951, 0.001, 15.347], [7.842, 1.957, 15.338], [1.951, 3.909, 15.353], [3.917, -0.007, 16.986], [5.869, 5.872, 16.997], [3.921, 3.921, 16.988], [5.877, 1.958, 16.978], [7.826, -0.003, 16.987], [1.953, 5.876, 16.974], [7.821, 3.917, 16.989], [1.953, 1.953, 16.997], [3.909, 5.878, 18.64], [5.873, -0.005, 18.63], [3.917, 1.956, 18.637], [5.873, 3.914, 18.646], [7.838, 5.878, 18.637], [1.952, -0.007, 18.637], [7.834, 1.956, 18.639], [1.952, 3.916, 18.632], [3.923, -0.002, 20.289], [5.875, 5.89, 20.287], [3.908, 3.917, 20.287], [5.876, 1.938, 20.285], [7.823, -0.003, 20.289], [1.954, 5.876, 20.287], [7.837, 3.917, 20.287], [1.956, 1.952, 20.29], [3.918, 5.88, 21.938], [5.875, -0.007, 22.0], [3.926, 1.954, 21.94], [5.875, 3.913, 21.913], [7.835, 5.879, 21.938], [1.955, -0.012, 21.932], [7.827, 1.953, 21.939], [1.954, 3.918, 21.928]]}, "structure_relaxed_in_r2scan": {"lattice_angstrom": [[7.841, 0.0, 0.0], [0.0, 7.841, 0.0], [-1.973, 1.869, 38.791]], "species": ["Cu", "Cu", "Cu", "Cu", "Cu", "Cu", "Cu", "Cu", "Cu", "Cu", "Cu", "Cu", "Pd", "Pd", "Pd", "Pd", "Si", "Si", "Si", "Si", "Pd", "Pd", "Ge", "Ge", "Ge", "Ge", "Si", "Si", "Si", "Si", "Ge", "Ge", "Ge", "Ge", "Si", "Si", "Si", "Si", "Ge", "Ge", "Ge", "Ge", "Si", "Si", "Si", "Si", "Ge", "Ge", "Ge", "Ge", "Si", "Si", "Si", "Si", "Ge", "Ge", "Ge", "Ge", "Si", "Si", "Si", "Si", "Ge", "Ge", "Ge", "Ge", "Si", "Si", "Si", "Si", "Ge", "Ge", "Ge", "Ge", "Si", "Si", "Si", "Si", "Ge", "Ge", "Ge", "Ge", "Pd", "Si", "Si", "Si", "Si", "Pd", "Pd", "Pd", "Cu", "Pd", "Cu", "Cu", "Cu", "Cu", "Cu", "Cu", "Cu", "Cu", "Cu", "Cu", "Cu", "Pd", "Cu", "Pd", "Cu", "Pd", "Cu", "Pd", "Cu", "Cu", "Cu", "Cu", "Cu", "Cu", "Cu", "Cu", "Cu", "Pd", "Cu", "Pd", "Cu", "Pd", "Cu", "Pd", "Cu", "Cu", "Cu", "Cu", "Cu", "Cu", "Cu", "Cu", "Cu", "Pd", "Cu", "Pd", "Cu", "Pd", "Cu", "Pd", "Cu"], "cartesian_positions_angstrom": [[3.923, 0.074, -15.22], [5.903, 2.064, -15.194], [1.944, 2.062, -15.194], [7.843, 3.971, -15.188], [7.846, 0.125, -15.179], [3.924, 4.014, -15.202], [1.996, 5.966, -15.174], [5.85, 5.964, -15.175], [7.844, 5.934, -13.668], [3.924, 5.94, -13.527], [3.924, 2.038, -13.621], [7.845, 2.026, -13.553], [5.828, 0.151, -13.443], [2.02, 0.15, -13.44], [5.845, 3.968, -13.393], [2.002, 3.968, -13.394], [7.844, 0.03, -12.054], [7.844, 3.928, -12.045], [3.923, 3.871, -11.966], [3.925, 7.865, -11.972], [6.263, 6.093, -11.525], [1.581, 6.092, -11.524], [7.843, 1.934, -10.549], [3.922, 1.944, -10.474], [3.922, 5.824, -10.5], [7.842, 5.044, -9.89], [1.946, 1.975, -9.101], [5.898, 1.975, -9.1], [2.014, 5.932, -8.986], [5.829, 5.932, -8.987], [1.999, 3.905, -7.643], [5.845, 3.905, -7.643], [5.883, 0.06, -7.642], [1.96, 0.06, -7.642], [3.921, 3.906, -6.221], [3.921, 0.014, -6.248], [0.001, 3.921, -6.267], [0.001, 0.005, -6.246], [3.921, 5.881, -4.852], [3.921, 1.96, -4.852], [0.0, 5.881, -4.852], [0.0, 1.96, -4.852], [5.881, 1.96, -3.465], [5.881, 5.881, -3.465], [1.96, 1.96, -3.465], [1.96, 5.881, -3.465], [5.881, 3.921, -2.079], [5.881, 0.0, -2.079], [1.96, 3.921, -2.079], [1.96, 0.0, -2.079], [0.0, 0.0, -0.693], [0.0, 3.921, -0.693], [3.921, 0.0, -0.693], [3.921, 3.921, -0.693], [0.0, 1.96, 0.693], [0.0, 5.881, 0.693], [3.921, 1.96, 0.693], [3.921, 5.881, 0.693], [1.96, 5.881, 2.079], [1.96, 1.96, 2.079], [5.881, 5.881, 2.079], [5.881, 1.96, 2.079], [1.96, 0.0, 3.465], [1.96, 3.921, 3.465], [5.881, 0.0, 3.465], [5.881, 3.921, 3.465], [3.921, 3.921, 4.852], [3.921, 0.0, 4.852], [7.841, 3.921, 4.852], [7.841, 0.0, 4.852], [3.922, 5.88, 6.273], [3.846, 1.96, 6.222], [7.84, 5.88, 6.272], [7.91, 1.96, 6.224], [5.876, 1.957, 7.455], [1.96, 5.876, 7.666], [5.881, 5.875, 7.676], [1.959, 1.956, 7.721], [5.888, 3.732, 8.986], [5.888, 0.177, 8.975], [1.961, 7.812, 9.098], [1.961, 3.94, 9.098], [5.838, 5.877, 10.195], [7.804, 3.892, 10.512], [7.799, 0.023, 10.507], [3.956, 3.907, 10.514], [3.962, 0.009, 10.508], [3.925, 1.957, 11.916], [7.823, 1.957, 11.93], [0.112, 5.879, 11.914], [1.951, 3.877, 12.034], [3.772, 5.88, 11.944], [1.952, 0.042, 12.026], [5.875, 0.019, 12.112], [5.875, 3.9, 12.117], [5.872, 5.884, 13.626], [1.957, 1.958, 13.667], [0.022, 3.922, 13.682], [3.881, 0.004, 13.68], [0.02, -0.007, 13.679], [3.878, 3.911, 13.682], [5.868, 1.956, 13.69], [1.938, 5.878, 13.718], [3.926, 5.88, 15.329], [5.87, -0.014, 15.308], [3.908, 1.957, 15.348], [5.87, 3.931, 15.3], [7.809, 5.88, 15.341], [1.95, 0.005, 15.347], [7.836, 1.957, 15.337], [1.95, 3.911, 15.358], [3.914, -0.008, 16.99], [5.865, 5.872, 16.997], [3.923, 3.926, 16.99], [5.874, 1.963, 16.978], [7.827, -0.002, 16.99], [1.951, 5.881, 16.976], [7.817, 3.92, 16.99], [1.948, 1.953, 16.993], [3.907, 5.88, 18.643], [5.87, -0.0, 18.626], [3.914, 1.962, 18.631], [5.871, 3.913, 18.652], [7.832, 5.88, 18.637], [1.95, -0.005, 18.645], [7.828, 1.962, 18.636], [1.95, 3.92, 18.627], [3.927, 0.004, 20.293], [5.872, 5.898, 20.288], [3.903, 3.916, 20.288], [5.87, 1.938, 20.289], [7.815, 0.001, 20.293], [1.948, 5.877, 20.287], [7.839, 3.92, 20.288], [1.952, 1.959, 20.285], [3.914, 5.877, 21.94], [5.871, -0.001, 22.004], [3.919, 1.959, 21.944], [5.871, 3.915, 21.914], [7.828, 5.877, 21.942], [1.95, -0.003, 21.928], [7.825, 1.959, 21.941], [1.951, 3.918, 21.944]]}}, {"contact_face": "(100)", "contact_strains_percent": [-4.5, -4.5], "area_angstrom2": 61.5, "formula": "Cu49Ge32Pd23Si36", "electron_barrier_eV": 0.75, "hole_barrier_eV": 0.28, "interface_energy_J_per_m2": -0.03, "k_mesh": [4, 4, 1], "largest_force_eV_per_angstrom": 0.087, "relaxation_settled": true, "thickest_mixed_layer_angstrom": 2.5, "contact_atoms": 72, "contact_atoms_over_3.6_angstrom_from_the_semiconductors": 32, "structure_from_the_learned_potential": {"lattice_angstrom": [[7.841, 0.0, 0.0], [0.0, 7.841, 0.0], [2.085, 3.439, 36.989]], "species": ["Cu", "Cu", "Cu", "Cu", "Cu", "Cu", "Cu", "Cu", "Cu", "Cu", "Si", "Cu", "Si", "Si", "Cu", "Cu", "Cu", "Pd", "Pd", "Pd", "Si", "Pd", "Pd", "Pd", "Ge", "Ge", "Ge", "Ge", "Si", "Si", "Si", "Si", "Ge", "Ge", "Ge", "Ge", "Si", "Si", "Si", "Si", "Ge", "Ge", "Ge", "Ge", "Si", "Si", "Si", "Si", "Ge", "Ge", "Ge", "Ge", "Si", "Si", "Si", "Si", "Ge", "Ge", "Ge", "Ge", "Si", "Si", "Si", "Si", "Ge", "Ge", "Ge", "Ge", "Si", "Si", "Si", "Si", "Ge", "Ge", "Ge", "Ge", "Si", "Si", "Si", "Si", "Ge", "Ge", "Ge", "Ge", "Pd", "Pd", "Pd", "Pd", "Si", "Si", "Pd", "Pd", "Cu", "Cu", "Pd", "Cu", "Cu", "Si", "Cu", "Si", "Cu", "Cu", "Cu", "Cu", "Cu", "Cu", "Cu", "Cu", "Cu", "Cu", "Pd", "Cu", "Pd", "Cu", "Pd", "Cu", "Pd", "Cu", "Pd", "Cu", "Cu", "Cu", "Cu", "Cu", "Cu", "Cu", "Cu", "Cu", "Cu", "Cu", "Pd", "Cu", "Pd", "Cu", "Pd", "Cu", "Pd", "Cu", "Pd", "Cu"], "cartesian_positions_angstrom": [[1.863, 4.819, -15.171], [6.435, 3.077, -15.147], [3.372, 1.617, -15.142], [4.997, 6.26, -15.131], [5.713, 0.77, -15.126], [4.132, 3.943, -15.111], [2.664, 7.105, -15.078], [0.943, 2.495, -15.09], [0.238, 7.848, -15.074], [7.363, 5.393, -15.069], [5.82, 4.473, -13.43], [1.778, 1.021, -13.375], [2.269, 3.474, -13.367], [4.266, 7.902, -13.382], [1.205, 6.264, -13.241], [7.102, 1.608, -13.245], [6.543, 6.834, -13.257], [3.778, 5.506, -12.892], [4.379, 2.502, -12.819], [7.874, 4.029, -12.383], [0.324, 0.059, -11.708], [2.884, 7.781, -11.398], [5.66, 0.364, -11.28], [2.446, 3.929, -10.976], [7.798, 2.242, -10.581], [0.098, 5.75, -10.546], [4.022, 5.83, -10.396], [3.91, 2.014, -10.351], [1.883, 1.993, -9.08], [5.991, 5.859, -9.081], [2.008, 5.859, -9.046], [5.916, 2.0, -9.051], [5.914, 7.841, -7.673], [1.938, 0.008, -7.661], [1.95, 3.917, -7.6], [5.886, 3.941, -7.617], [3.916, 3.921, -6.24], [3.924, 0.004, -6.281], [-0.004, 3.922, -6.226], [0.002, -0.0, -6.244], [3.921, 5.881, -4.852], [3.921, 1.96, -4.852], [0.0, 5.881, -4.852], [0.0, 1.96, -4.852], [5.881, 1.96, -3.465], [5.881, 5.881, -3.465], [1.96, 1.96, -3.465], [1.96, 5.881, -3.465], [5.881, 3.921, -2.079], [5.881, 0.0, -2.079], [1.96, 3.921, -2.079], [1.96, 0.0, -2.079], [0.0, 0.0, -0.693], [0.0, 3.921, -0.693], [3.921, 0.0, -0.693], [3.921, 3.921, -0.693], [0.0, 1.96, 0.693], [0.0, 5.881, 0.693], [3.921, 1.96, 0.693], [3.921, 5.881, 0.693], [1.96, 5.881, 2.079], [1.96, 1.96, 2.079], [5.881, 5.881, 2.079], [5.881, 1.96, 2.079], [1.96, 0.0, 3.465], [1.96, 3.921, 3.465], [5.881, 0.0, 3.465], [5.881, 3.921, 3.465], [3.921, 3.921, 4.852], [3.921, 0.0, 4.852], [7.841, 3.921, 4.852], [7.841, 0.0, 4.852], [3.949, 5.876, 6.243], [3.986, 1.949, 6.245], [7.858, 5.877, 6.24], [7.746, 1.979, 6.264], [1.951, 1.908, 7.505], [5.919, 5.816, 7.629], [1.984, 5.88, 7.65], [5.838, 2.036, 7.848], [1.801, 3.8, 8.882], [2.021, 0.064, 8.998], [6.029, -0.04, 9.067], [4.571, 3.214, 9.775], [5.846, 5.327, 9.913], [7.588, 1.671, 10.199], [3.067, 5.4, 10.246], [0.33, 6.788, 10.321], [3.987, 0.062, 10.395], [0.065, 4.231, 10.534], [3.354, 1.988, 11.844], [6.059, 3.454, 11.982], [2.226, 7.439, 12.147], [5.664, 0.973, 12.116], [4.618, 6.498, 12.21], [1.526, 5.05, 12.302], [0.807, 2.687, 12.303], [7.871, 0.362, 12.342], [7.057, 5.839, 12.39], [3.819, 4.289, 12.404], [3.886, 0.334, 14.064], [4.685, 2.65, 14.111], [7.026, 1.9, 14.08], [1.572, 1.114, 14.062], [2.347, 3.446, 14.097], [6.243, 7.399, 14.12], [0.77, 6.627, 14.14], [7.819, 4.233, 14.137], [5.463, 4.992, 14.165], [3.078, 5.811, 14.175], [3.116, 1.884, 16.044], [5.459, 1.106, 16.048], [7.816, 0.339, 16.059], [2.322, 7.386, 16.062], [4.673, 6.606, 16.058], [7.028, 5.814, 16.065], [1.54, 5.021, 16.067], [3.899, 4.237, 16.09], [6.256, 3.444, 16.07], [0.77, 2.672, 16.044], [4.678, 2.674, 17.992], [3.89, 0.33, 17.986], [1.548, 1.114, 17.991], [0.759, 6.594, 17.982], [6.247, 7.382, 17.982], [5.456, 5.03, 17.988], [3.105, 5.81, 17.993], [2.328, 3.456, 17.992], [7.819, 4.237, 17.99], [7.04, 1.886, 17.995], [3.12, 1.913, 19.934], [5.479, 1.113, 19.893], [7.826, 0.306, 19.919], [2.327, 7.389, 19.903], [4.668, 6.609, 19.912], [7.017, 5.805, 19.886], [1.543, 5.019, 19.929], [3.897, 4.256, 19.953], [6.251, 3.455, 19.905], [0.767, 2.662, 19.936]]}, "structure_relaxed_in_r2scan": {"lattice_angstrom": [[7.841, 0.0, 0.0], [0.0, 7.841, 0.0], [2.063, 3.452, 37.06]], "species": ["Cu", "Cu", "Cu", "Cu", "Cu", "Cu", "Cu", "Cu", "Cu", "Cu", "Si", "Cu", "Si", "Si", "Cu", "Cu", "Cu", "Pd", "Pd", "Pd", "Si", "Pd", "Pd", "Pd", "Ge", "Ge", "Ge", "Ge", "Si", "Si", "Si", "Si", "Ge", "Ge", "Ge", "Ge", "Si", "Si", "Si", "Si", "Ge", "Ge", "Ge", "Ge", "Si", "Si", "Si", "Si", "Ge", "Ge", "Ge", "Ge", "Si", "Si", "Si", "Si", "Ge", "Ge", "Ge", "Ge", "Si", "Si", "Si", "Si", "Ge", "Ge", "Ge", "Ge", "Si", "Si", "Si", "Si", "Ge", "Ge", "Ge", "Ge", "Si", "Si", "Si", "Si", "Ge", "Ge", "Ge", "Ge", "Pd", "Pd", "Pd", "Pd", "Si", "Si", "Pd", "Pd", "Cu", "Cu", "Pd", "Cu", "Cu", "Si", "Cu", "Si", "Cu", "Cu", "Cu", "Cu", "Cu", "Cu", "Cu", "Cu", "Cu", "Cu", "Pd", "Cu", "Pd", "Cu", "Pd", "Cu", "Pd", "Cu", "Pd", "Cu", "Cu", "Cu", "Cu", "Cu", "Cu", "Cu", "Cu", "Cu", "Cu", "Cu", "Pd", "Cu", "Pd", "Cu", "Pd", "Cu", "Pd", "Cu", "Pd", "Cu"], "cartesian_positions_angstrom": [[1.867, 4.815, -15.218], [6.46, 3.058, -15.227], [3.391, 1.599, -15.187], [5.015, 6.242, -15.166], [5.744, 0.751, -15.158], [4.138, 3.933, -15.155], [2.678, 7.092, -15.117], [0.969, 2.468, -15.148], [0.251, 7.836, -15.099], [7.371, 5.395, -15.126], [5.824, 4.397, -13.488], [1.791, 1.015, -13.402], [2.218, 3.504, -13.386], [4.323, 7.88, -13.398], [1.225, 6.258, -13.264], [7.138, 1.648, -13.278], [6.564, 6.74, -13.216], [3.812, 5.476, -12.89], [4.316, 2.499, -12.834], [7.846, 4.067, -12.376], [0.356, 0.063, -11.694], [2.933, 7.763, -11.46], [5.699, 0.463, -11.393], [2.412, 3.946, -11.004], [7.799, 2.249, -10.594], [0.088, 5.769, -10.53], [4.008, 5.813, -10.391], [3.877, 2.006, -10.352], [1.867, 2.018, -9.051], [5.979, 5.834, -9.068], [1.995, 5.859, -9.031], [5.908, 2.002, -9.064], [5.909, 7.84, -7.686], [1.921, 0.016, -7.658], [1.946, 3.929, -7.574], [5.896, 3.928, -7.61], [3.924, 3.92, -6.229], [3.922, 0.005, -6.285], [-0.006, 3.922, -6.206], [-0.007, -0.001, -6.239], [3.921, 5.881, -4.852], [3.921, 1.96, -4.852], [0.0, 5.881, -4.852], [0.0, 1.96, -4.852], [5.881, 1.96, -3.465], [5.881, 5.881, -3.465], [1.96, 1.96, -3.465], [1.96, 5.881, -3.465], [5.881, 3.921, -2.079], [5.881, 0.0, -2.079], [1.96, 3.921, -2.079], [1.96, 0.0, -2.079], [0.0, 0.0, -0.693], [0.0, 3.921, -0.693], [3.921, 0.0, -0.693], [3.921, 3.921, -0.693], [0.0, 1.96, 0.693], [0.0, 5.881, 0.693], [3.921, 1.96, 0.693], [3.921, 5.881, 0.693], [1.96, 5.881, 2.079], [1.96, 1.96, 2.079], [5.881, 5.881, 2.079], [5.881, 1.96, 2.079], [1.96, 0.0, 3.465], [1.96, 3.921, 3.465], [5.881, 0.0, 3.465], [5.881, 3.921, 3.465], [3.921, 3.921, 4.852], [3.921, 0.0, 4.852], [7.841, 3.921, 4.852], [7.841, 0.0, 4.852], [3.937, 5.881, 6.254], [3.955, 1.945, 6.229], [7.836, 5.883, 6.23], [7.734, 1.99, 6.272], [1.942, 1.941, 7.51], [5.906, 5.802, 7.637], [1.952, 5.923, 7.618], [5.794, 1.992, 7.816], [1.802, 3.855, 8.865], [2.032, 0.108, 9.003], [6.088, -0.035, 9.058], [4.62, 3.216, 9.745], [5.872, 5.357, 9.932], [7.667, 1.58, 10.242], [3.126, 5.365, 10.269], [0.426, 6.702, 10.337], [4.03, 0.048, 10.357], [0.039, 4.139, 10.472], [3.428, 1.975, 11.854], [6.086, 3.447, 11.992], [2.247, 7.459, 12.119], [5.702, 0.957, 12.14], [4.606, 6.528, 12.243], [1.529, 5.035, 12.284], [0.818, 2.673, 12.319], [7.897, 0.334, 12.358], [7.062, 5.834, 12.393], [3.84, 4.29, 12.418], [3.889, 0.343, 14.09], [4.706, 2.653, 14.122], [7.04, 1.89, 14.113], [1.579, 1.112, 14.095], [2.357, 3.441, 14.108], [6.259, 7.387, 14.157], [0.788, 6.62, 14.153], [7.818, 4.23, 14.147], [5.468, 5.004, 14.183], [3.081, 5.802, 14.203], [3.127, 1.888, 16.059], [5.468, 1.104, 16.064], [7.824, 0.332, 16.089], [2.328, 7.386, 16.08], [4.674, 6.608, 16.077], [7.027, 5.814, 16.08], [1.531, 5.02, 16.077], [3.9, 4.241, 16.104], [6.256, 3.444, 16.076], [0.774, 2.666, 16.051], [4.681, 2.677, 18.014], [3.89, 0.335, 18.007], [1.553, 1.118, 18.019], [0.764, 6.587, 18.002], [6.244, 7.383, 18.006], [5.459, 5.028, 18.007], [3.105, 5.809, 18.012], [2.331, 3.46, 18.002], [7.817, 4.229, 18.005], [7.039, 1.888, 18.012], [3.12, 1.921, 19.96], [5.474, 1.116, 19.928], [7.814, 0.304, 19.937], [2.322, 7.387, 19.934], [4.667, 6.613, 19.936], [7.012, 5.8, 19.912], [1.537, 5.007, 19.951], [3.899, 4.26, 19.983], [6.25, 3.455, 19.94], [0.761, 2.656, 19.971]]}}], "notes_on_the_results": {"notes": ["in 3 of its 4 cells the two crystals have mixed, so the interface isn't abrupt: the barrier there is that of the mixed layer found, and not of the contact's own crystal and face, and the interface energy includes the heat of that reaction, as far as this thin cell and short search let it go", "the search could add or remove atoms at the chemical potentials given, as if from a reservoir, and the interface energy includes what that gained; had the two crystals been their only source, with pure elements left over, the same cells would give 0.24 J/m², or less if those elements reacted in turn"]}, "run_times": ["structure search with the learned potential PET-MAD, 6 runs (131 to 223 atoms): 463 to 983 s each on 16 vCPUs (AMD EPYC, Intel Xeon).", "r²SCAN relaxation in our DFT code (223 atoms): 360 s on 60 vCPUs (Intel Xeon).", "r²SCAN single point in our DFT code (223 atoms): 1,132 s on 60 vCPUs (AMD EPYC).", "r²SCAN relaxation in our DFT code, 3 runs (140 to 182 atoms): 125 to 304 s each on 16 vCPUs (AMD EPYC, Intel Xeon).", "r²SCAN single point in our DFT code (182 atoms): 366 s on 60 vCPUs (AMD EPYC).", "r²SCAN single point in our DFT code, 2 runs (140 to 143 atoms): 294 to 453 s each on 16 vCPUs (AMD EPYC, Intel Xeon)."]}